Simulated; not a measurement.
{"formula": "RbAc2CoO5", "space_group": "P4/mbm", "property": "electric field gradients and quadrupole couplings", "method": {"name": "r²SCAN+U (U = 2.3 eV on Co)", "program": "dft", "known_error": "In our tests on 74 crystals, none a known magnet or with a U, 83 quadrupole couplings lay typically 10% from the measured ones, but small ones can be far off, and in four salts with nearly degenerate d orbitals Fe's Mössbauer splittings were mostly 1.6 to 3 times too large."}, "notes": ["The gradients are for atoms at rest. Vzz is the tensor's principal value of largest size. A coupling is the size of eQVzz/h, for the isotope's tabulated quadrupole moment Q (Stone, IAEA, INDC(NDS)-0833, 2021). A site's number counts its element's sites in the structure's order.", "We haven't compared a gradient at Ac with measurement, so the known error doesn't cover it.", "The values leave out spin–orbit coupling.", "The remaining notes are on the crystal's structure and ground state.", "In our tests on oxides, the gap in r²SCAN with a U missed measured ones by 0.5 eV on average, and was about as often too wide as too narrow.", "With spin–orbit coupling a gap in r²SCAN+U is usually too narrow, so it needn't be nearer the real one than the gap without.", "r²SCAN+U can choose the wrong magnetic order, or give one to a crystal that really has none."], "caution": "Some of these results are doubtful; see the notes after them.", "values": {"sites": {"Rb": {"Vzz_1e21_V_per_m2": -5.55, "asymmetry": 0.0, "isotope": "87Rb", "quadrupole_coupling_size_MHz": 17.9, "highest_NQR_line_MHz": 8.96}, "Co": {"Vzz_1e21_V_per_m2": 15.9, "asymmetry": 0.07, "Vzz_axis": "at right angles to c", "isotope": "59Co", "quadrupole_coupling_size_MHz": 162, "highest_NQR_line_MHz": 34.6}, "Ac": {"Vzz_1e21_V_per_m2": 25.8, "asymmetry": 0.06}, "O1": {"Vzz_1e21_V_per_m2": -0.5, "asymmetry": 0.0, "isotope": "17O", "quadrupole_coupling_size_MHz": 0.307, "highest_NQR_line_MHz": 0.092}, "O2": {"Vzz_1e21_V_per_m2": 6.48, "asymmetry": 1.0, "isotope": "17O", "quadrupole_coupling_size_MHz": 4.01, "highest_NQR_line_MHz": 1.06}}}, "structure": {"cell": {"a": 7.162, "c": 5.808}, "sites": [["Rb", "2a", 0, 0, 0], ["Co", "2d", 0, 0.5, 0], ["Ac", "4h", 0.1818, 0.6818, 0.5], ["O", "2b", 0, 0, 0.5], ["O", "8k", 0.3755, 0.8755, 0.2317]], "relaxed_in": "r²SCAN+U (U = 2.3 eV on Co)", "starting_structure": "a calculated one from the Alexandria database"}, "ground_state": {"method": "r²SCAN+U", "program": "dft", "energy_above_hull_meV_per_atom": 25, "magnetic_order": "ferromagnetic", "kind_of_order_is_decided_in_this_method": false}, "notes_on_the_results": {"notes": ["Among the atoms of Co, Vzz lies along 2 different directions.", "By Löwdin's projections, Co's d orbitals hold 7.13 electrons, and dxy + dx²−y² − (dxz + dyz)/2 − dz² is −0.01, with z along the axis of Vzz. These counts move charge from anions to cations, so they compare only between sites with like neighbours, and to about 0.03 electron. A positive imbalance makes Vzz more positive, but uneven p orbitals, which aren't counted, often outweigh it.", "The gradients are those of the magnetic state, whose order, uneven filling of the orbitals or slight distortion can give a site a gradient or an asymmetry that the structure's symmetry forbids. Where it makes a site's atoms differ, the largest is given. Vzz runs from −0.50 to −0.47 at O1. An NQR line leaves out the hyperfine field of that order, which would split it.", "Where the asymmetry is near 1, Vzz's sign and axis say little.", "The remaining notes are on the crystal's structure and ground state.", "The magnetic order is undecided, since the lowest states are too close to rank with confidence.", "The electrons with a U may settle in several states, and this is the lowest that a search found in this cell."]}, "run_times": {"this_property": ["r²SCAN+U single point with electric field gradients (18 atoms, 128 k-points, spin-polarised): 38 s on 16 vCPUs (Intel Xeon).", "r²SCAN+U single point (18 atoms, 128 k-points, spin-polarised): 62 s on 16 vCPUs (Intel Xeon).", "Together these used 27 vCPU-minutes."]}}